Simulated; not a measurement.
{"formula": "Na4IrO4", "space_group": "I4/m", "property": "lattice thermal conductivity", "of": {"temperature_K": 300}, "method": {"name": "the phonons' Boltzmann equation with three-phonon, four-phonon and isotope scattering but none by spins, and wave-like tunnelling between branches, on forces from r²SCAN", "program": "The DFT code, phono3py 4.13 and FourPhonon 1.3, with our own scripts for the force constants", "known_error": "In our test of r²SCAN near 300 K on 44 crystals that are bonded in three dimensions, it lay typically 13% above single crystals' measured values and 50% above polycrystals', and one in ten was off by a factor of 2. None of those was a metal or a magnet, or held hydrogen."}, "notes": ["The crystal is taken as perfectly ordered, and any mixing of its elements on one kind of site, as in a solid solution, would usually lower the conductivity, and greatly if their masses differ widely.", "The conductivity is a mean over directions, for the perfect lattice as it is at 0 K, whether or not that survives to this temperature.", "The force constants were fitted to the forces in 66 randomly displaced supercells, with Born charges found by perturbation theory with PBEsol+U, on the crystal as relaxed in that, with a U of 2.5 eV on Ir.", "The forces are those of the antiferromagnetic state that was calculated, at 0 K. Heat that the spins carry is left out, and so is their scattering of phonons. That scattering would lower the lattice's part, above all where the spins are disordered. In our test at 300 K, MnF₂, MnO and MnTe, and NiO and Fe₂O₃ with a U, came out at 0.7 to 1.4 times their measured conductivities, but Cr₂O₃ at 3.4 times.", "The strongest bonds set the cubic forces' share, which says little of a loosely held atom.", "The carriers' medians are weighted by the heat that each mode carries, and that of the free path needn't be the product of the other two. These medians follow whichever modes still carry the heat, so more scattering can raise them.", "Branches are counted from the lowest at each wavevector.", "The phonons' mesh has 1,078 wavevectors, and a listed mode's share of the heat is that of all its equivalent wavevectors together. The modes nearest Γ also stand for the longer waves that the mesh misses, so their shares, and those of the lowest frequencies, depend on the mesh.", "Tunnelling between branches is in the conductivity, and is left out of the shares of the heat and of the medians.", "The heat capacity and the diffusivity too are the vibrations' alone.", "Wavevectors q are in the reciprocal axes of the conventional cell.", "The values leave out spin–orbit coupling.", "The remaining notes are on the crystal's structure and ground state.", "With spin–orbit coupling a gap in r²SCAN is usually too narrow, so it needn't be nearer the real one than the gap without.", "The magnetic orders were compared without spin–orbit coupling, which is strong on Ir, and can change which is lowest.", "r²SCAN can choose the wrong magnetic order, or give one to a crystal that really has none."], "caution": "The crystal's structure or ground state is in some doubt; see the notes after the results.", "structure": {"cell": {"a": 7.105, "c": 4.703}, "sites": [["Na", "8h", 0.1966, 0.4085, 0], ["Ir", "2a", 0, 0, 0], ["O", "8h", 0.0846, 0.7441, 0]], "relaxed_in": "r²SCAN", "starting_structure": "a calculated one from the Materials Project"}, "values": {"conductivity_W_per_m_K": 4.6, "conductivity_by_axis_W_per_m_K": {"a": 4.8, "b": 4.8, "c": 4.2}, "isotopically_pure_conductivity_W_per_m_K": 4.6, "conductivity_in_100_nm_grains_W_per_m_K": 3.5, "conductivity_by_axis_within_one_100_nm_grain_W_per_m_K": {"a": 3.5, "b": 3.5, "c": 3.3}, "frequency_below_which_heat_is_carried_in_100_nm_grains_cm-1": {"50%": 74, "90%": 208}, "percent_of_heat_by_the_lowest_three_branches_in_100_nm_grains": 62, "lattice_thermal_diffusivity_mm2_per_s": 1.8, "isochoric_heat_capacity_MJ_per_m3_K": 2.61, "heat_carriers": {"median_free_path_nm": 18, "median_speed_km_per_s": 2.3, "median_lifetime_ps": 7.6, "percent_of_heat_capacity_that_carries_half_the_heat": 1.7}, "frequency_below_which_heat_is_carried_cm-1": {"50%": 62, "90%": 183}, "percent_of_heat_by_frequency_cm-1": {"0 to 25": 16, "25 to 50": 24, "50 to 75": 21, "75 to 100": 9, "100 to 125": 5, "125 to 150": 7, "150 to 175": 6, "175 to 200": 4, "200 to 225": 2, "225 to 250": 2, "over 250": 5}, "percent_of_heat_by_branch": {"1": 30, "2": 24, "3": 16, "4": 8, "5": 4, "6": 5, "7 to 27": 13}, "modes_that_carry_the_most_heat": [{"branch": 1, "at": "q = (1/7, 0, 0)", "equivalent_wavevectors": 4, "frequency_cm-1": 14, "speed_km_per_s": 2.1, "lifetime_ps": 200, "percent_of_heat": 5.1}, {"branch": 1, "at": "q = (1/7, 1/7, 0)", "equivalent_wavevectors": 4, "frequency_cm-1": 20, "speed_km_per_s": 2.1, "lifetime_ps": 110, "percent_of_heat": 2.5}, {"branch": 2, "at": "q = (1/7, 0, 0)", "equivalent_wavevectors": 4, "frequency_cm-1": 19, "speed_km_per_s": 3.1, "lifetime_ps": 43, "percent_of_heat": 2.4}, {"branch": 3, "at": "q = (1/7, 0, 1/11)", "equivalent_wavevectors": 8, "frequency_cm-1": 39, "speed_km_per_s": 4.1, "lifetime_ps": 14, "percent_of_heat": 2.3}, {"branch": 3, "at": "q = (1/7, 0, 0)", "equivalent_wavevectors": 4, "frequency_cm-1": 29, "speed_km_per_s": 4.3, "lifetime_ps": 18, "percent_of_heat": 1.9}, {"branch": 1, "at": "q = (0, 0, 1/11)", "equivalent_wavevectors": 2, "frequency_cm-1": 13, "speed_km_per_s": 2.0, "lifetime_ps": 170, "percent_of_heat": 1.8}, {"branch": 2, "at": "q = (0, 0, 1/11)", "equivalent_wavevectors": 2, "frequency_cm-1": 13, "speed_km_per_s": 2.0, "lifetime_ps": 170, "percent_of_heat": 1.8}, {"branch": 3, "at": "q = (1/7, 1/7, 1/11)", "equivalent_wavevectors": 8, "frequency_cm-1": 48, "speed_km_per_s": 4.0, "lifetime_ps": 13, "percent_of_heat": 1.8}], "heat_capacity_weighted_anharmonic_linewidth_percent_of_frequency": 2.9, "cubic_forces_at_classical_thermal_displacements_percent_of_harmonic": 22, "four_phonon_percent_of_heat_carrying_phonons_scattering": 12, "tunnelling_percent_of_conductivity": 6}, "ground_state": {"method": "r²SCAN", "program": "dft", "energy_above_hull_meV_per_atom": 0, "magnetic_order": "antiferromagnetic"}, "notes_on_the_results": {"notes": ["The conductivity would be 16% higher without four-phonon scattering, and 2% lower in the relaxation-time approximation.", "Our own correction for the longest sound waves, which phono3py's mesh samples poorly, gives 9% of the conductivity.", "The grains' walls are taken to scatter every phonon. The conductivity in grains includes 0.28 W/(m K) of tunnelling, which was calculated again with the walls' scattering added to the modes' widths. The values by axis within one grain include tunnelling.", "Tunnelling isn't calculated again for the mean values without four-phonon scattering and with one isotope of each element, but is held at 0.28 W/(m K).", "By the fitted force constants, the lowest optical mode at Γ is 155 cm⁻¹, moving the atoms mostly perpendicular to c, with 77% of its kinetic energy on Na and 20% on Ir; and the lowest mode of the waves that double the cell, at q = (1/2, 0, 1/2), is 66 cm⁻¹, moving the atoms mostly perpendicular to c, with 69% of its kinetic energy on Ir, 18% on O and 13% on Na. A mode can be low because its atoms are heavy, so these shares needn't show which atom is held most loosely.", "A separate calculation of its harmonic spectrum, by frozen waves, found no imaginary mode at its own wavevectors.", "The remaining notes are on the crystal's structure and ground state.", "Learned potentials relaxed some other structures of this formula and put them higher, and DFT didn't calculate them, so one may still be lower.", "Without a U, the gap in r²SCAN of a compound with moments on an open d shell can be several times too narrow."]}, "run_times": {"this_property": ["Drawing of randomly displaced supercells: 2 s on 4 vCPUs (AMD EPYC).", "r²SCAN single point, 70 runs (spin-polarised): from 13 s (54 atoms, 2×2×2 k-mesh) to 67 s (90 atoms, 9 k-points) on 16 vCPUs (AMD EPYC), summing to 32 min.", "PBEsol+U single point, 6 runs (18 atoms, spin-polarised): from 7 s (24 k-points, light settings) to 17 s (192 k-points) on 4 vCPUs (AMD EPYC), summing to 66 s.", "PBEsol+U search for the lowest filling of the orbitals, 2 runs (18 atoms, 12 k-points, spin-polarised, light settings): 4 to 5 s each on 4 vCPUs (AMD EPYC).", "PBEsol+U relaxation (18 atoms, 72 k-points, spin-polarised, 5 steps): 8 s on 16 vCPUs (AMD EPYC).", "PBEsol+U single point with band energies, 2 runs (18 atoms, 160 k-points, spin-polarised): 14 s (bands at 87 k-points) and 16 s (bands at 25 k-points) on 16 vCPUs (AMD EPYC).", "PBEsol+U single point with band energies (18 atoms, 160 k-points, bands at 6 k-points, spin-polarised): 18 s on 4 vCPUs (AMD EPYC).", "PBEsol+U DFPT permittivity and Born charges with their ground state (18 atoms, 90 k-points, further k-points of its own for the field's response, spin-polarised): 36 s on 16 vCPUs (AMD EPYC).", "phono3py and FourPhonon, phonon Boltzmann transport with three-phonon scattering and randomly sampled four-phonon processes, after a fit of force constants to given forces (9 atoms, 1,078 three-phonon q-points): 2.5 min on 16 vCPUs (AMD EPYC).", "Together these used 9.6 vCPU-hours."]}}